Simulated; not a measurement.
{"formula": "Ca2NiPt3Al4", "space_group": "P-4m2", "property": "optical response and colour of a metal", "method": {"name": "r²SCAN", "program": "dft", "known_error": "In our tests on 21 metals, its reflectance near 633 nm missed the measured one by 4 percentage points in the median, but by 19 to 28 in copper, TiN and AuAl₂, and in an earlier test by 38 in VN."}, "notes": ["The spectrum is that of independent particles, without local fields or spin–orbit coupling. The free electrons' damping isn't calculated, but taken as 0.1 eV. The transitions between bands are smeared by 0.1 eV, and their lifetimes, which would smooth peaks and dips, are left out.", "A reflectance is a flat surface's at normal incidence, and the colour is that of its mirror reflection in daylight. They and ε are means over polarisations. The film is free-standing and has that mean ε, and the sunlight is AM1.5G. The sphere is far smaller than the wavelength, and a value for a range is a mean over photon energy.", "The lowest plasmon is taken as the first energy at which ε₁ rises through zero with an ε₂ under 2, or under 5 if that zero is sharp. The strongest peak of energy loss can lie far higher. Over 8 eV ε₁ often grazes zero, so the plasmon can be many eV wide, and another zero could have counted. Its energy hasn't been tested against measurement."], "values": {"unscreened_plasma_energy_of_free_electrons_eV": 4.36, "least_unscreened_plasma_energy_over_polarisations_eV": 3.53, "polarisation_of_plasmon_and_onset": "across c", "lowest_plasmon_eV": 14.52, "interband_onset_eV": null, "reflectance_percent": {"450 nm": 60, "550 nm": 64, "633 nm": 66, "650 nm": 68}, "permittivity_at_633_nm": {"ε1": -10, "ε2": 13}, "interband_ε2": {"0.5 eV": 105, "0.75 eV": 67, "1 eV": 39, "1.25 eV": 32, "1.5 eV": 22, "2 eV": 13, "3 eV": 6.0, "5 eV": 5.4}, "plasmonic_quality_−ε1/ε2_at_633_nm": 0.79, "colour_CIELAB": {"L*": 84, "a*": -2, "b*": 3, "C*": 4}, "sunlight_absorbed_by_an_opaque_piece_percent": 30, "daylight_through_a_10_nm_film_percent": 31, "width_of_hyperbolic_range_eV": 0.0, "absorption_of_a_small_sphere_in_water_um2_per_um3": {"400 to 700 nm": 26, "700 to 1350 nm": 4.2}, "mean_interband_ε2_from_800_to_2500_nm": 49}, "structure": {"cell": {"a": 4.213, "c": 10.26}, "sites": [["Ca", "2g", 0, 0.5, 0.2419], ["Ni", "1a", 0, 0, 0], ["Pt", "1b", 0.5, 0.5, 0], ["Pt", "2g", 0, 0.5, 0.6365], ["Al", "1c", 0.5, 0.5, 0.5], ["Al", "1d", 0, 0, 0.5], ["Al", "2g", 0, 0.5, 0.88]], "relaxed_in": "r²SCAN", "starting_structure": "a calculated one from the Alexandria database"}, "ground_state": {"method": "r²SCAN", "program": "dft", "energy_above_hull_meV_per_atom": 45, "magnetic_order": "none"}, "notes_on_the_results": {"notes": ["The free electrons' plasma energy is 4.36 eV (4.7 across c and 3.5 along c). The plasmon is given for light polarised across c, where the crystal conducts best. That polarisation's ε₁ first rises through zero at 4.68 eV, but with an ε₂ of 4.3 that is too damped to count as a plasmon. With such a loss a zero counts only if its width is under a fifth of its energy, and this one's width is 2.62 eV. The lowest zero that is sharp, or has little loss, is the plasmon at 14.52 eV.", "For light polarised across c, the ε₂ of the transitions between bands is already over 1 at 0.3 eV, the lowest energy that is looked at, so no onset is given. A clear window, in which it stays under 1 just above the plasmon, is looked for only where the plasmon lies under 5 eV.", "At 633 nm, by axis, ε is −8.1 + 14i across c and −15 + 12i along c. Depending on the polarisation, it reflects 62% across c and 75% along c, a contrast of 13 points.", "Between 0.5 and 5 eV, a small sphere of it in water absorbs with its most prominent peak at 3.30 eV, where its cross-section for each volume is 68 μm² per μm³ and ε is −2.1 + 3.7i for the polarisation that absorbs most. The sphere's plasmon needs ε₁ near −3.5 and a small ε₂.", "From 4.68 eV to 5.50 eV, ε₁ is negative for one polarisation and positive for another, and that is the widest of several such stretches. But to count as hyperbolic it has to be larger in size than ε₂ in both, and no such range is 0.05 eV wide. Within that stretch it comes nearest at 5.08 eV, where ε is 0.85 + 4.9i across c and −2.1 + 6.1i along c."]}, "run_times": {"this_property": ["r²SCAN single point with independent-particle optics (10 atoms, 300 k-points, 75-point k-mesh for the optics, 140 bands, k·p interpolation between the k-points): 72 s on 4 vCPUs (AMD EPYC)."]}}